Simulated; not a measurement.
{"formula": "C10H10CoN4O4", "space_group": "P2_1/c", "property": "orbital make-up of the electronic states", "method": {"name": "r²SCAN+rVV10, with Löwdin's projections of the states", "program": "our DFT code", "known_error": "In our tests on 61 crystals, our DFT code and VASP agreed within 0.05 eV on a centre and 1 point on a share nine times in ten, but another choice of orbitals often changes a share by 10 to 60% of itself, and typically moves a centre by 0.1 eV, or by 0.3 for an early metal's d and 0.7 for a metal's p."}, "notes": ["Our DFT code projects the states on free atoms' orbitals, made orthogonal by Löwdin's method, and our own script averages over energy, so counts and shares are approximate.", "The remaining notes are on the crystal's structure and ground state.", "Without a U, the gap in r²SCAN+rVV10 of a compound with moments on an open d shell can be several times too narrow.", "r²SCAN+rVV10 can choose the wrong magnetic order, or give one to a crystal that really has none."], "caution": "The crystal's structure or ground state is in some doubt; see the notes after the results.", "values": {"filled_shells": null, "shares_of_the_band_edges_percent": null}, "structure": {"cell": {"a": 8.166, "b": 4.998, "c": 14.157, "beta": 122.14}, "sites": [["Co", "2a", 0, 0, 0], ["C", "4e", 0.0749, 0.0131, 0.6481], ["C", "4e", 0.2067, 0.1508, 0.7606], ["C", "4e", 0.388, 0.2331, 0.556], ["C", "4e", 0.4183, 0.7144, 0.3901], ["C", "4e", 0.4369, 0.6, 0.6476], ["O", "4e", 0.046, 0.6641, 0.9289], ["O", "4e", 0.0868, 0.7359, 0.1421], ["N", "4e", 0.2984, 0.0687, 0.0799], ["N", "4e", 0.3899, 0.0188, 0.8324], ["H", "4e", 0.1269, 0.1562, 0.803], ["H", "4e", 0.2328, 0.1442, 0.246], ["H", "4e", 0.2995, 0.688, 0.8885], ["H", "4e", 0.3051, 0.0672, 0.504], ["H", "4e", 0.4179, 0.7801, 0.6824]], "relaxed_in": "r²SCAN+rVV10", "starting_structure": "a measured one from the Crystallography Open Database"}, "ground_state": {"method": "r²SCAN+rVV10", "program": "our DFT code", "energy_above_hull_meV_per_atom": 186, "magnetic_order": "ferromagnetic", "kind_of_order_is_decided_in_this_method": false}, "notes_on_the_results": {"notes": ["A run for this analysis departs from the ground state's: the gap between the same k-points is 1.33 eV in place of 1.67. So one of the two isn't converged, or they are in different states. For that reason its figures, which follow, don't count as the crystal's values. Filled states per atom, of the shells that this analysis covers, with their centre, and in brackets their mean energies around the 10% and the 90% mark: Co 3d, 7.2 electrons at −1.88 eV (−4.86 to −0.06); C 2p, 2.6 electrons at −6.44 eV (−10.64 to −1.69); O 2p, 4.7 electrons at −4.64 eV (−8.56 to −1.99); N 2p, 3.4 electrons at −5.99 eV (−10.99 to −2.58); H 1s, 0.7 electrons at −7.37 eV (−10.77 to −5.01). Energies are from the valence-band top, and states are counted down to −12 eV. A shell may have gaps between its marks, and a little weight in a distant band can pull either one far out.", "A run for this analysis departs from the ground state's: the gap between the same k-points is 1.33 eV in place of 1.67. So one of the two isn't converged, or they are in different states. For that reason its figures, which follow, don't count as the crystal's values. States within 0.3 eV of the valence-band top: 92% Co 3d, 3% C 2p, 2% O 2p and 1% N 2p. The highest filled state itself is 90% Co 3d, 5% C 2p, 2% N 2p and 2% O 2p. States within 0.3 eV of the conduction-band bottom: 92% Co 3d, 4% O 2p and 2% C 2p. The lowest empty state itself is 92% Co 3d, 4% C 2p and 3% O 2p. The analysis covers only Co 3d, C 2p, O 2p, N 2p and H 1s, so any other shell, such as the s of Co, counts among the other orbitals, however large its part. The other spin's edge lies 0.54 eV below the top and 1.78 eV above the bottom. The top and the bottom have the same spin.", "The remaining notes are on the crystal's structure and ground state.", "Its volume ends 5% smaller than in the measured structure from which it began. The calculation leaves out thermal and zero-point expansion.", "The magnetic order is undecided, since the lowest states are too close to rank with confidence."]}, "run_times": {"this_property": ["Our DFT code, r²SCAN+rVV10 single point with density of states, 2 runs (58 atoms, 385-point k-mesh for the density of states, spin-polarised): 3.4 min (45 k-points) and 5.1 min (84 k-points) on 16 vCPUs (AMD EPYC)."]}}